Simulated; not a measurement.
{"material": "Pnma CoB(001) on P6₃/mmc Mo₂GaC(0001)", "family": "joints between two conductors", "design": {"substrate": "Mo2GaC", "film": "CoB", "fit": 1}, "method": "One abrupt interface between two stoichiometric slabs in vacuum, at 0 K, with the film strained to the substrate. Indices are on the axes of each space group's standard setting. Each crystal was relaxed beforehand in r²SCAN+rVV10 in VASP. The learned potential PET-MAD ranked its faces and endings, and with D3 chose the arrangement, and but for magnetic metals and some other magnets set the film's thinning and inner displacements and each slab's far face, which DFT holds as they are. r²SCAN+rVV10 in our DFT code (PAW, 480 eV, dipole correction) relaxed up to 6 Å on each side of the interface, and the same atoms of each slab alone, for up to three pairs of endings. The values are those of the pair with the highest work of separation less the cost of its two cuts, which is the potential's less what the bare slabs gain in DFT.", "check_against_measurements": {"summary": "The works were compared with published values for 30 pairs. The 6 pairs of solid elements, whose values rest on estimated surface energies, were 0.27 J/m² off (root mean square), but the 24 of a metal on a carbide, nitride or boride, mostly measured as liquid drops and then raised by 28% (the median by which the solid metals' calculated surface energies exceed their liquids' measured surface tensions), were 1.3 J/m² too high on average, and their differences hardly beat predicting none (1.15 against 1.26 J/m²). The work functions of 41 faces, nearly all of elements, were 0.31 eV off, and 0.11 eV too low on average. Works between other compounds, and the distance, are unchecked. About a fifth of the library was added after this comparison: most of its magnets, ordered alloys and semimetals, every crystal of over 24 atoms, and those with Pr, Nd or a noble gas.", "properties": {"work of separation": {"bar": "missed, with an error in a change of 1.18 J/m², against a bar of 0.45 and 1.44 for predicting no change", "least_change_taken_as_resolved": "1.45 J/m²"}, "contact potential": {"bar": "missed, with an error in a change of 0.41 eV, against a bar of 0.30 and 0.82 for predicting no change", "least_change_taken_as_resolved": "0.45 eV"}}}, "warnings": ["Nothing tests how far the two crystals would react in time, or whether this interface could be grown. Other faces, endings or oxygen contents can give very different values."], "substrate": {"formula": "Mo2GaC", "space_group": "P6_3/mmc", "lattice_lengths_A": [3.046, 3.046, 13.104], "face": "(0001)", "cells_in_the_ending": 1, "outer_planes_before_relaxing": "Mo, C at 1.2 Å, Mo at 2.3 Å", "on_the_relaxed_bare_face": "each element's outermost atom lies at a depth of 0.0 Å for Mo, 1.1 Å for C and 4.4 Å for Ga", "bare_work_function_eV": 4.76}, "film": {"formula": "CoB", "space_group": "Pnma", "lattice_lengths_A": [5.106, 3.041, 3.88], "face": "(001)", "cells_in_the_ending": 1, "outer_planes_before_relaxing": "CoB, CoB at 1.0 Å, CoB at 1.9 Å, CoB at 2.9 Å", "on_the_relaxed_bare_face": "each element's outermost atom lies at a depth of 0.0 Å for Co and 0.0 Å for B", "note": "The lattice lengths are the unstrained crystal's, and the bare levels the strained film's.", "bare_work_function_eV": 5.19}, "fit": "1 cell of CoB(001) on 2 of Mo₂GaC(0001), with [010] along [11-20], in 16.1 Å² and 40 atoms; the film is strained by +3.3% and +0.2% in the plane and −1.0% along its normal", "values": {"work_of_separation_J_per_m2": 6.24, "shortest_distance_across_A": 2.36, "contact_potential_eV": 0.43}, "standard_errors": {}, "definitions": {"work_of_separation_J_per_m2": "The energy to part the interface into two relaxed slabs, with the film still strained.", "shortest_distance_across_A": "The shortest distance between an atom of the substrate and one of the film.", "contact_potential_eV": "The film's work function less the substrate's, on the bare faces that join."}, "search": ["the learned potential PET-MAD, with D3's dispersion, relaxed 64 placings of 4 pairs of endings, and has a work of separation of 6.61 J/m² for this one", "Mo₂GaC ends, before relaxing and in one cell of its face, in Mo, C at 1.2 Å, Mo at 2.3 Å", "CoB ends, before relaxing and in one cell of its face, in CoB, CoB at 1.0 Å, CoB at 1.9 Å, CoB at 2.9 Å"], "other_endings": ["in the same DFT with CoB ending in another arrangement of the same planes, which ranks 0.56 J/m² behind: contact potential +0.25 eV and work of separation 5.67 J/m², with a bare work function of 5.01 eV for CoB and B–Mo nearest across (its joined cell's furthest atom, of Co, moved 0.19 Å)"], "bonding": "shortest distance across 2.36 Å (B–Mo, the film's atom first); contacts within 1.17 times their covalent radii and 0.7 Å of both atoms' shortest: B–Mo 24.9 per nm² at 2.36–2.50 Å, Co–Mo 37.3 per nm² at 2.45–2.93 Å", "structure": {"cell_A": [[3.046, 0.0, 0.0], [0.0, 5.276, 0.0], [0.0, 0.0, 36.0]], "symbols": "Ga Mo C Mo Ga Mo C Mo Ga Mo C Mo Ga Mo C Mo Co B B Co Co B B Co Co B B Co Co B B Co Co B B Co Co B B Co", "substrate_atoms": 16, "positions_from_the_learned_potential_A": [[0.0, 1.76, 6.52], [1.53, 0.89, 8.6], [3.05, 0.0, 9.77], [0.0, 1.76, 10.95], [1.52, 0.88, 13.05], [0.0, 1.74, 15.16], [0.0, 0.02, 16.34], [1.53, 0.85, 17.67], [1.53, 4.4, 6.52], [0.0, 3.52, 8.6], [1.52, 2.64, 9.77], [1.52, 4.4, 10.95], [3.05, 3.52, 13.05], [1.52, 4.41, 15.13], [1.52, 2.59, 16.33], [0.0, 3.54, 17.43], [1.53, 0.35, 29.48], [0.0, 4.35, 29.46], [1.52, 3.77, 28.85], [3.05, 2.44, 28.66], [0.0, 5.17, 27.62], [1.52, 1.3, 27.7], [0.0, 1.72, 26.74], [1.52, 3.18, 26.77], [1.53, 0.56, 25.75], [0.0, 4.32, 25.79], [1.53, 3.97, 24.85], [0.0, 2.47, 24.85], [0.0, 5.1, 23.88], [1.53, 1.33, 23.88], [0.0, 1.68, 22.95], [1.53, 3.2, 22.97], [1.52, 0.54, 21.95], [0.0, 4.34, 21.96], [1.52, 3.98, 21.06], [0.0, 2.46, 21.13], [3.05, 5.11, 19.94], [1.52, 1.27, 20.05], [0.0, 1.78, 19.19], [1.52, 3.12, 19.31]], "relaxed_positions_A": [[0.0, 1.76, 6.52], [1.53, 0.89, 8.6], [3.05, 0.0, 9.77], [0.0, 1.76, 10.95], [1.52, 0.88, 13.05], [0.0, 1.75, 15.15], [0.0, 0.03, 16.31], [1.52, 0.84, 17.63], [1.53, 4.4, 6.52], [0.0, 3.52, 8.6], [1.52, 2.64, 9.77], [1.52, 4.4, 10.95], [3.05, 3.52, 13.05], [1.52, 4.43, 15.12], [1.52, 2.6, 16.31], [0.0, 3.56, 17.43], [1.53, 0.33, 29.5], [-0.0, 4.33, 29.47], [1.52, 3.75, 28.87], [3.04, 2.41, 28.68], [0.0, 5.14, 27.63], [1.52, 1.27, 27.71], [-0.0, 1.7, 26.76], [1.52, 3.15, 26.78], [1.52, 0.53, 25.77], [0.0, 4.3, 25.8], [1.52, 3.95, 24.86], [0.0, 2.44, 24.86], [0.0, 5.08, 23.89], [1.52, 1.31, 23.9], [0.0, 1.66, 22.96], [1.52, 3.18, 22.96], [1.52, 0.52, 21.96], [0.0, 4.32, 21.96], [1.52, 3.97, 21.05], [0.0, 2.44, 21.11], [3.05, 5.1, 19.92], [1.52, 1.27, 20.06], [0.0, 1.78, 19.18], [1.52, 3.11, 19.29]], "largest_force_eV_per_A": 0.056}, "run_times": ["structure search with the learned potential PET-MAD and D3 (40 atoms): 157 s on 16 vCPUs (AMD EPYC).", "r²SCAN+rVV10 relaxation of a slab in our DFT code, 5 runs (16 to 40 atoms): 27 to 125 s each on 16 vCPUs (Intel Xeon).", "r²SCAN+rVV10 single point of a slab in our DFT code, 5 runs (16 to 40 atoms): 24 to 243 s each on 16 vCPUs (Intel Xeon)."]}